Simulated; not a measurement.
{"step": "SiF3N(CH3)2* → N(CH3)2* + SiF3*", "face": "NiSi(010)", "about": "Part of a network of reactions for the thermal atomic layer deposition of NiSi on itself. The slab was cut from the crystal at rev-vdW-DF2's lattice (a = 5.156, b = 3.364, c = 5.600 Å), and is 6.7 Å thick, with its lowest 40% of atoms held and Ni and Si outermost. In rev-vdW-DF2 its surface energy is 16% above that of the lowest face that was tried, (111), at chemical potentials midway between those of the film's equilibria with its two neighbouring solids. In rev-vdW-DF2's tests of this slab with Cl, CO and an adatom, a finer k-mesh than the energies' moved an energy of adsorption by up to 0.01 eV (0.9%), a wider cell (where the site was the same) by 0.05 eV (3.9%), and more held layers by 0.03 eV (2.3%), where the percentages are of those energies' mean size. Large adsorbates in the wide cell also shift the top atoms sideways, by up to 0.5 Å, which those tests don't cover. ", "method": "Plane-wave PAW DFT in our DFT code. rev-vdW-DF2 made the structures and vibrations, from starts that learned potentials proposed, and r²SCAN+rVV10, optB88-vdW and RPBE are single points on those structures. optB88-vdW is close kin to rev-vdW-DF2, so their agreement shows little, and RPBE has no dispersion, so it binds large fragments too weakly. A star marks what is adsorbed. Each fragment is alone in its cell on a clean face, where a film that grows is crowded and rough. Energies are electronic, with no zero-point energy unless they say so. The slab is Ni40Si40, with its lowest 32 atoms held, in a cell of 1.16 nm² by 25 Å, with a dipole correction. Its k-mesh is 2×2 shifted for structures and 3×3 shifted for energies, which are extrapolated from a Gaussian smearing of 0.2 eV. Each energy had a search for lower electronic states. rev-vdW-DF2's also tested for a magnet, and the other methods have spin only where it found one. Wavenumbers are with the slab held still, so by the reduced mass the stretch of a bond to one of its atoms is too low, by up to about half where that atom is much the lighter. Reactants and products are each at their lowest found, and apart, from runs that aren't among those timed here. For a metal complex that any cycle doses, a whole silane, H2, O2, O3 and N2O, that is only among the forms in which it lands from the gas. Free molecules and solids were relaxed in rev-vdW-DF2 too, in cells and meshes of their own, and each method has one cutoff for them and the slab. Atoms count as bonded within 1.22 times the sum of their covalent radii plus 0.1 Å, and hollows of different stacking aren't told apart.", "search": "The learned potential PET-MAD began 18 scans and 40 guesses with the bonds half made, and refined the lowest, which it also tried at 24 other places. Another learned potential climbed from 32 copies of the lowest tops. DFT tried 4 of the lowest paths, and a lower one may exist. Moves between sites and conformers are taken to be faster than the step. One calculator jumped between all these structures, which is the likely cause of any warning on its trajectory's energy.", "known_errors": ["Against 15 barriers of small molecules on Ru, Rh, Ir and NiAl, derived from measurements (three are those of functionals that match molecular beams, one of them RPBE), the mean absolute error was 0.41 eV (46% of the mean size) in rev-vdW-DF2, 0.50 (55%) in r²SCAN+rVV10, 0.35 (39%) in optB88-vdW and 0.16 (18%) in RPBE. On average rev-vdW-DF2 put the 7 from the gas 0.56 eV (77%) too low, the 5 splittings on the surface 0.29 eV (31%) too low and the 3 recombinations 0.28 eV (22%) too high. In rev-vdW-DF2, 29 differences between them of over 0.2 eV (0.87 on average) were 58% off, and 86% had the right sign. So rev-vdW-DF2 missed our pass mark (0.2 eV and 25%, with differences under 50% off and 85% right in sign). RPBE met it. Trends between faces are barely tested. No measured case had a halogen, a precursor or a large ligand, or was on Mo or a silicide.", "A random 162 steps were searched again on PET-MAD alone, about three times as hard and from another seed. In rev-vdW-DF2 its top was over 0.1 eV lower (about 14% of a typical barrier) in 24, and that much higher in 11. Only 10 of the lower ones were converged saddles that lead to the products, and those were at most 0.5 eV lower.", "As a test of the program alone, VASP made r²SCAN+rVV10 single points on the same structures for 1099 steps of smaller fragments without spin. Its barriers differed from our DFT code's by a mean 0.004 eV (0.6% of their mean size), and by at most 0.03."], "outcome": "The top is a saddle that was converged on DFT's forces, with a negative curvature along its mode. DFT relaxations from its two sides gave the structures before and after it. Those could stop at 0.05 eV/Å, so either may be a shelf and no true minimum.", "top_above_the_reactants_eV": {"rev-vdW-DF2": 0.2, "r²SCAN+rVV10": 0.21, "optB88-vdW": 0.26, "RPBE": 0.34, "range": "0.14 eV, 55% of their mean size (0.06 eV without RPBE)"}, "top_above_the_free_molecule_eV": {"rev-vdW-DF2": -0.36, "r²SCAN+rVV10": -0.59, "optB88-vdW": -0.37, "RPBE": 0.97, "range": "1.56 eV, 272% of their mean size (0.23 eV without RPBE)", "signs": "differ, but only by RPBE's"}, "reaction_energy_eV": {"rev-vdW-DF2": -0.72, "r²SCAN+rVV10": -0.75, "optB88-vdW": -0.69, "RPBE": -0.73, "range": "0.06 eV, 8% of their mean size (0.06 eV without RPBE)", "signs": "agree"}, "rates": {"about": "By transition-state theory, at kT/h over the highest in free energy of the top and the two sides, with no tunnelling, diffusion or count of equivalent paths. Where two fragments meet, a constant is per site, and is to be multiplied by both coverages. The adsorbate's atoms vibrate harmonically on a rigid slab, with imaginary modes and those under 50 cm⁻¹ raised to that, which understates the entropy of what is loosely bound.", "°C": [200, 300, 400], "forward": {"rev-vdW-DF2_zero_point_change_to_the_top_eV": -0.02, "rev-vdW-DF2_prefactor_over_the_top_at_300_°C_per_s": "9.5e+11", "log10_rate_constant_per_s": {"rev-vdW-DF2": [10.0, 10.3, 10.6], "r²SCAN+rVV10": [9.9, 10.3, 10.5], "optB88-vdW": [9.4, 9.9, 10.2], "RPBE": [8.6, 9.2, 9.6], "range": [1.4, 1.1, 1.0], "range_without_RPBE": [0.6, 0.4, 0.4]}}, "backward": {"rev-vdW-DF2_zero_point_change_to_the_top_eV": 0.02, "rev-vdW-DF2_prefactor_over_the_top_at_300_°C_per_s": "9.0e+11", "log10_rate_constant_per_s": {"rev-vdW-DF2": [1.9, 3.6, 4.8], "r²SCAN+rVV10": [1.4, 3.2, 4.5], "optB88-vdW": [1.6, 3.4, 4.7], "RPBE": [0.3, 2.4, 3.8], "range": [1.6, 1.2, 1.0], "range_without_RPBE": [0.5, 0.4, 0.3]}}, "from_the_gas": {"about": "Of an ideal gas that is trapped at every collision, and then either leaves or takes this step, on 15 sites a nm².", "collisions_per_site_and_s_at_10_Pa": [7100.0, 6500.0, 6000.0], "log10_chance_per_collision": {"rev-vdW-DF2": [-2.4, -2.9, -3.3], "r²SCAN+rVV10": [-0.3, -1.0, -1.6], "optB88-vdW": [-2.3, -2.9, -3.2], "RPBE": [-16.6, -14.6, -13.2], "range": [16.3, 13.6, 11.6], "range_without_RPBE": [2.1, 1.9, 1.7]}}}, "in_rev-vdW-DF2": {"apart": {"SiF3N(CH3)2*": "N to 1 Si", "N(CH3)2*": "N to 2 Si", "SiF3*": "Si to 1 Si"}, "along_the_path": {"before": {"eV_against_the_top_on_the_structures_mesh": -0.21, "parting_N5–Si10_Å": 1.78, "bonded": "N to 1 Si"}, "top": {"eV_against_the_top_on_the_structures_mesh": 0.0, "parting_N5–Si10_Å": 1.93, "bonded": "N to 1 Si; Si to 1 Ni and 1 Si"}, "after": {"eV_against_the_top_on_the_structures_mesh": -0.57, "parting_N5–Si10_Å": 3.29, "bonded": "N to 1 Si; Si to 1 Ni"}}, "at_the_top": {"bonds_to_the_slab_Å": {"N5–Si(s)": [1.94], "Si10–Ni(s)": [2.72], "Si10–Si(s)": [2.8]}, "own_bonds_Å": {"C1–N5": 1.49, "N5–C6": 1.49, "N5–Si10": 1.93, "Si10–F11": 1.62, "Si10–F12": 1.62, "Si10–F13": 1.61}, "bader_charge_e": -0.45, "bader_charges_e": {"C1": 0.26, "N5": -1.5, "C6": 0.27, "Si10": 2.89, "F11": -0.88, "F12": -0.84, "F13": -0.86}, "work_function_eV": {"clean": 5.01, "with_it": 4.78}, "d_band_centre_of_the_bonded_atoms_when_clean_eV": -1.77, "largest_move_of_a_slab_atom_Å": 0.15, "wavenumbers_cm-1": "65i 46 62 87 101 121 163 212 228 238 270 282 296 321 352 412 486 554 742 793 851 863 976 1062 1084 1140 1189 1369 1397 1405 1421 1427 1440 2899 2912 2968 3000 3034 3038", "structure_Å": "C1 0.00 0.00 2.46; H2 0.95 -0.47 2.15; H3 -0.07 -0.01 3.55; H4 -0.84 -0.56 2.02; N5 -0.02 1.41 1.97; C6 1.11 2.13 2.62; H7 1.09 3.20 2.36; H8 1.04 2.02 3.72; H9 2.06 1.70 2.26; Si10 -1.72 2.22 2.38; F11 -3.32 1.99 2.23; F12 -1.65 1.66 3.91; F13 -1.36 3.77 2.61; Si(s) -0.25 1.64 0.07; Ni(s) -1.71 3.36 -0.09"}}, "notes": ["SiF3N(CH3)2* is taken as it lands from the gas, with no full bond from its Si to the slab. A form with one may be much lower, and may be the one in which it lands on another face.", "In RPBE the reactant lies above the free molecule at this structure, so that method's rates here mean little."], "run_times": ["a search for a fragment's poses with the learned potential PET-MAD (93 atoms): 1,267 s on 16 vCPUs (AMD EPYC).", "a search for a step's saddles with the learned potential PET-MAD (93 atoms): 2,766 s on 16 vCPUs (AMD EPYC).", "rev-vdW-DF2 search for a saddle and its ends in our DFT code, with the learned potential PET-MAD choosing the steps, 2 runs (93 atoms): 469 to 1,073 s each on 16 vCPUs (AMD EPYC).", "rev-vdW-DF2 relaxation of a slab in our DFT code (80 atoms): 40 s on 16 vCPUs (Intel Xeon).", "rev-vdW-DF2 single point on a slab in our DFT code, with a search for lower electronic states, 3 runs (80 to 93 atoms): 38 to 545 s each on 16 vCPUs (Intel Xeon).", "r²SCAN+rVV10 single point on a slab in our DFT code, with a search for lower electronic states, 2 runs (80 to 93 atoms): 172 to 477 s each on 16 vCPUs (AMD EPYC, Intel Xeon).", "optB88-vdW single point on a slab in our DFT code, with a search for lower electronic states, 2 runs (80 to 93 atoms): 35 to 115 s each on 16 vCPUs (AMD EPYC, Intel Xeon).", "RPBE single point on a slab in our DFT code, with a search for lower electronic states, 2 runs (80 to 93 atoms): 28 to 103 s each on 16 vCPUs (AMD EPYC, Intel Xeon).", "searches for saddles and their ends with a learned potential, and not DFT (93 atoms): 19 s on one shared H100.", "rev-vdW-DF2 force constants of an adsorbate by finite differences in our DFT code, 3 runs (93 atoms): 453 to 645 s each on 16 vCPUs (AMD EPYC)."]}